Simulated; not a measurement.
{"formula": "CoV2O6·4H2O", "space_group": "C2/c", "property": "relaxed structure and formation energy", "method": {"name": "r²SCAN+U (U = 2.3 eV on Co and 1 eV on V)", "program": "dft", "known_error": "On oxides and halides with a U in our tests, it missed measured formation enthalpies by 0.03 eV per atom and volumes by 1% on average. Its competing phases and elements may have used any of our builds. Put on one zero, their energies agreed within 0.13 meV per atom in nine of ten, but about one magnetic run in fifty ended in another state."}, "notes": ["A learned potential took the relaxation's first steps, and DFT finished it. No distortion of lower symmetry was looked for, except any that an order of spins or orbitals brings, so the crystal may be unstable against one.", "The hull is built from a list of measured and predicted phases of these elements, in the same method. Most of those were relaxed by a learned potential and then loosely by DFT, which in a few left the potential's cell as it was.", "The energies of the metals with a U, and of O₂, F₂ and Cl₂, each have a shift that is fitted to measured formation enthalpies.", "The formation energy leaves out zero-point energy, which matters with so much hydrogen.", "A label such as O1 counts that element's sites, in the structure's order.", "The formation energy is relative to Co's fitted energy, V's fitted energy, O₂'s fitted energy and H₂ molecules.", "In our tests on oxides, the gap in r²SCAN with a U missed measured ones by 0.5 eV on average, and was about as often too wide as too narrow.", "r²SCAN+U can choose the wrong magnetic order, or give one to a crystal that really has none."], "caution": "Some of these results are doubtful; see the notes after them.", "values": {"formation_energy_eV_per_atom": -1.528, "energy_above_hull_meV_per_atom": 8, "band_gap_eV": 2.32, "gap_is_direct": true, "least_direct_gap_eV": 2.32, "density_g_per_cm3": 2.56, "volume_Å3_per_atom": 10.16, "magnetic_order": "ferromagnetic", "kind_of_order_is_decided_in_this_method": false, "net_moment_μB_per_formula_unit": 3.0, "dimensions_of_bonding": 3, "is_polar": false, "nearest_neighbours_Å": {"O–H": 0.97, "V–O": 1.65, "Co–O": 2.03}, "neighbours": {"Co": "6 O (2 at 2.03, 2 at 2.07 and 2 at 2.14 Å) [CoO₆ octahedron]", "V": "5 O (2 at 1.65 to 1.67 and 3 at 1.87 to 2.01 Å, the nearest two 108° apart)", "O1": "3 V (1 at 1.87, 1 at 1.90 and 1 at 2.01 Å)", "O2": "2 H at 0.97 and 0.99 Å (107° apart) and 1 Co at 2.07 Å", "O3": "2 H at 0.97 and 0.98 Å (105° apart)", "O4 and O5": "1 V at 1.65 to 1.67 Å and 1 Co at 2.03 to 2.14 Å (V–O–Co 134 to 150°)", "H1": "1 O at 0.97 Å, facing 1 O at 2.02 Å (O–H···O 144°)", "H2": "1 O at 0.99 Å, facing 1 O at 1.69 Å (O–H···O 177°)", "H3 and H4": "1 O at 0.97 to 0.98 Å, facing 1 O at 1.89 to 1.97 Å (O–H···O 165 to 169°)"}, "shortest_distances_of_other_pairs_Å": {"V–V": 3.12, "Co–V": 3.51}, "lowest_mixture_of_other_formulas": [{"formula": "CoV2O6·2H2O", "space_group": "Pnma", "share_of_atoms": 0.714, "formation_energy_eV_per_atom": -1.714, "structure_is_from": "the Materials Project"}, {"formula": "H2O", "space_group": "Cmc2_1", "share_of_atoms": 0.286, "formation_energy_eV_per_atom": -1.094, "structure_is_from": "the Materials Project"}], "energy_above_that_mixture_meV_per_atom": 8}, "structure": {"cell": {"a": 13.183, "b": 9.791, "c": 7.014, "beta": 109.49}, "sites": [["Co", "4c", 0.25, 0.25, 0], ["V", "8f", 0.1038, 0.0178, 0.1873], ["O", "8f", 0.0577, 0.0344, 0.4152], ["O", "8f", 0.1165, 0.37, 0.864], ["O", "8f", 0.1362, 0.3661, 0.4689], ["O", "8f", 0.1712, 0.1624, 0.1929], ["O", "8f", 0.1914, 0.1042, 0.7856], ["H", "8f", 0.091, 0.3636, 0.7175], ["H", "8f", 0.1242, 0.4684, 0.8984], ["H", "8f", 0.1349, 0.3028, 0.3612], ["H", "8f", 0.2064, 0.3528, 0.5721]], "relaxed_in": "r²SCAN+U (U = 2.3 eV on Co and 1 eV on V)", "before_relaxation": {"source": "a calculated one from the Alexandria database", "space_group": "C2/c", "cell": {"a": 13.557, "b": 9.881, "c": 7.117, "beta": 110.06}, "sites": [["Co", "4c", 0.25, 0.25, 0], ["V", "8f", 0.1026, 0.0186, 0.1897], ["O", "8f", 0.057, 0.035, 0.4164], ["O", "8f", 0.1198, 0.3697, 0.8616], ["O", "8f", 0.1391, 0.3702, 0.4716], ["O", "8f", 0.171, 0.1642, 0.1983], ["O", "8f", 0.1895, 0.1054, 0.7897], ["H", "8f", 0.097, 0.3643, 0.715], ["H", "8f", 0.1269, 0.4685, 0.8983], ["H", "8f", 0.1366, 0.3048, 0.3656], ["H", "8f", 0.2092, 0.3573, 0.5751]]}}, "notes_on_the_results": {"notes": ["The lowest orders that were compared lie within 1 meV per magnetic atom of each other, so in this method the crystal would order only below about 10 K, if at all, unless other pairs of spins couple more strongly.", "Through its 6 O, Co shares corners with 4 V. Through its 5 O, V shares edges with 2 V, and corners with 2 Co and 2 V (V–O–V 139°).", "No other structure of this formula was found to lie lower.", "The magnetic order is undecided, since the lowest states are too close to rank with confidence.", "Occupations of the d shells' natural orbitals, out of 1 for each spin, with U = 2.3 eV on Co and 1 eV on V: Co, majority 1.00 × 2, 0.99 × 2, 0.98 and minority 0.99, 0.97, 0.12, 0.10, 0.03; V, majority 0.38, 0.36, 0.32, 0.30, 0.27 and minority 0.36, 0.35, 0.32, 0.29, 0.25.", "The electrons with a U may settle in several states, and this is the lowest that a search found in this cell.", "The band gap is direct, at the zone-boundary point k = (1, 0, 0). Both edges of the gap belong to the minority spin. The conduction bands are as low at Γ, to within 0.01 eV. Here k is in the reciprocal axes of the conventional cell."]}, "run_times": {"relaxation_and_ground_state": ["The learned potential PET-OMat, first guess at the structure, which DFT may not use (42 atoms): 15 s on 4 vCPUs (Intel Xeon).", "r²SCAN+U single point, 14 runs (spin-polarised): from 10 s (42 atoms, 18 k-points, light settings) to 44 s (84 atoms, 12 k-points, light settings) on 16 vCPUs (Intel Xeon), summing to 5.1 min.", "r²SCAN+U single point, 3 runs (42 atoms, light settings): from 11 s (18 k-points) to 21 s (12 k-points, spin-polarised) on 4 vCPUs (Intel Xeon), summing to 50 s.", "r²SCAN+U search for the lowest filling of the orbitals, 2 runs (42 atoms, 9 k-points, spin-polarised, light settings): 45 s to 6.3 min each on 4 vCPUs (Intel Xeon).", "r²SCAN+U relaxation, 5 runs (spin-polarised): from 45 s (42 atoms, 24 k-points, 10 steps) to 1.8 min (84 atoms, 48 k-points, 2 steps) on 16 vCPUs (Intel Xeon), summing to 5.3 min.", "r²SCAN+U single point with band energies, 3 runs (42 atoms, 96 k-points, spin-polarised): from 58 s (bands at 19 k-points) to 81 s (bands at 80 k-points) on 16 vCPUs (Intel Xeon), summing to 3.5 min.", "Together these used 4.2 vCPU-hours."]}}